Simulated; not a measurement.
{"formula": "Rb4U3O8(AsO4)2", "space_group": "P2_1/m", "property": "electric field gradients and quadrupole couplings", "method": {"name": "r²SCAN", "program": "dft", "known_error": "In our tests on 74 crystals, 83 quadrupole couplings of various elements lay typically 10% from the measured ones, and within 25% four times in five, though small ones can be far off."}, "notes": ["The gradients are for atoms at rest. Vzz is the tensor's principal value of largest size. A coupling is the size of eQVzz/h, for the isotope's tabulated quadrupole moment Q (Stone, IAEA, INDC(NDS)-0833, 2021). A site's number counts its element's sites in the structure's order. The gradients are calculated with harder PAW data than usual, which can change the gradients at elements other than U by about a tenth.", "Spin–orbit coupling is left out, which can move the gradients at and beside U. In our tests it moved some heavy elements' by next to nothing, and Bi's in Bi₂Se₃ by over half.", "The remaining notes are on the crystal's structure and ground state.", "Where empty 5f levels set the gap, that in r²SCAN can be far narrower than a hybrid functional's, and we haven't tested it against measurement.", "With spin–orbit coupling a gap in r²SCAN is usually too narrow, so it needn't be nearer the real one than the gap without."], "caution": "Some of these results are doubtful; see the notes after them.", "values": {"sites": {"Rb1": {"Vzz_1e21_V_per_m2": -9.61, "asymmetry": 0.81, "isotope": "87Rb", "quadrupole_coupling_size_MHz": 31.0, "highest_NQR_line_MHz": 17.1}, "Rb2": {"Vzz_1e21_V_per_m2": -4.15, "asymmetry": 0.29, "isotope": "87Rb", "quadrupole_coupling_size_MHz": 13.4, "highest_NQR_line_MHz": 6.8}, "Rb3": {"Vzz_1e21_V_per_m2": 5.32, "asymmetry": 0.53, "isotope": "87Rb", "quadrupole_coupling_size_MHz": 17.2, "highest_NQR_line_MHz": 8.97}, "U1": {"Vzz_1e21_V_per_m2": -74.9, "asymmetry": 0.77, "Vzz_axis": "at 88° to its shortest bond (to O)"}, "U2": {"Vzz_1e21_V_per_m2": 84.3, "asymmetry": 0.14, "Vzz_axis": "towards a neighbouring O"}, "As": {"Vzz_1e21_V_per_m2": -7.96, "asymmetry": 0.83, "isotope": "75As", "quadrupole_coupling_size_MHz": 59.8, "highest_NQR_line_MHz": 33.2}, "O1": {"Vzz_1e21_V_per_m2": 1.45, "asymmetry": 0.96, "isotope": "17O", "quadrupole_coupling_size_MHz": 0.895, "highest_NQR_line_MHz": 0.238}, "O2": {"Vzz_1e21_V_per_m2": -2.91, "asymmetry": 0.73, "isotope": "17O", "quadrupole_coupling_size_MHz": 1.8, "highest_NQR_line_MHz": 0.498}, "O3": {"Vzz_1e21_V_per_m2": -2.62, "asymmetry": 1.0, "isotope": "17O", "quadrupole_coupling_size_MHz": 1.62, "highest_NQR_line_MHz": 0.429}, "O4": {"Vzz_1e21_V_per_m2": -1.63, "asymmetry": 0.8, "isotope": "17O", "quadrupole_coupling_size_MHz": 1.01, "highest_NQR_line_MHz": 0.275}, "O5": {"Vzz_1e21_V_per_m2": 1.49, "asymmetry": 0.28, "isotope": "17O", "quadrupole_coupling_size_MHz": 0.925, "highest_NQR_line_MHz": 0.273}, "O6": {"Vzz_1e21_V_per_m2": 13.6, "asymmetry": 0.09, "isotope": "17O", "quadrupole_coupling_size_MHz": 8.41, "highest_NQR_line_MHz": 2.52}, "O7": {"Vzz_1e21_V_per_m2": 1.46, "asymmetry": 0.32, "isotope": "17O", "quadrupole_coupling_size_MHz": 0.903, "highest_NQR_line_MHz": 0.266}, "O8": {"Vzz_1e21_V_per_m2": 10.7, "asymmetry": 0.36, "isotope": "17O", "quadrupole_coupling_size_MHz": 6.61, "highest_NQR_line_MHz": 1.93}, "O9": {"Vzz_1e21_V_per_m2": 12.3, "asymmetry": 0.06, "isotope": "17O", "quadrupole_coupling_size_MHz": 7.59, "highest_NQR_line_MHz": 2.28}, "O10": {"Vzz_1e21_V_per_m2": 10.9, "asymmetry": 0.25, "isotope": "17O", "quadrupole_coupling_size_MHz": 6.74, "highest_NQR_line_MHz": 2.0}}}, "structure": {"cell": {"a": 7.009, "b": 17.482, "c": 7.098, "beta": 90.86}, "sites": [["Rb", "2a", 0, 0, 0], ["Rb", "2e", 0.0524, 0.25, 0.9593], ["Rb", "4f", 0.1037, 0.1174, 0.4628], ["U", "2e", 0.579, 0.25, 0.284], ["U", "4f", 0.4232, 0.6433, 0.2173], ["As", "4f", 0.4003, 0.5541, 0.7134], ["O", "2e", 0.3196, 0.25, 0.2619], ["O", "2e", 0.5706, 0.25, 0.5994], ["O", "2e", 0.5997, 0.25, 0.9649], ["O", "2e", 0.8384, 0.25, 0.3083], ["O", "4f", 0.1635, 0.637, 0.2392], ["O", "4f", 0.1913, 0.516, 0.6591], ["O", "4f", 0.3185, 0.1438, 0.81], ["O", "4f", 0.3742, 0.6182, 0.8932], ["O", "4f", 0.4216, 0.5081, 0.2359], ["O", "4f", 0.477, 0.6196, 0.5515]], "relaxed_in": "r²SCAN", "starting_structure": "a measured one from the Crystallography Open Database"}, "ground_state": {"method": "r²SCAN", "program": "dft", "energy_above_hull_meV_per_atom": 0, "magnetic_order": "none"}, "notes_on_the_results": {"notes": ["Where the asymmetry is near 1, Vzz's sign and axis say little.", "The remaining notes are on the crystal's structure and ground state.", "The ground state's band edges weren't searched for again with spin–orbit coupling, so its gap with that may be too wide."]}, "run_times": {"this_property": ["r²SCAN single point with electric field gradients (50 atoms, 60 k-points, 800 eV cutoff): 4.2 min on 16 vCPUs (AMD EPYC)."]}}